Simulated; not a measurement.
{"formula": "TaNbMo14", "space_group": "Cmmm", "property": "orbital make-up of the electronic states", "method": {"name": "r²SCAN, with Löwdin's projections of the states", "program": "our DFT code", "known_error": "In our tests on 61 crystals, our DFT code and VASP agreed within 0.05 eV on a centre and 1 point on a share nine times in ten, but another choice of orbitals often changes a share by 10 to 60% of itself, and typically moves a centre by 0.1 eV, or by 0.3 for an early metal's d and 0.7 for a metal's p."}, "notes": ["Our DFT code projects the states on free atoms' orbitals, made orthogonal by Löwdin's method, and our own script averages over energy, so counts and shares are approximate.", "A shell's centre is the mean energy of the middle 80% of its filled states, over all its element's atoms, and its marks are the means around their 10% and 90% points. Its count includes its share of the bonds, so a formally empty shell has one too.", "Energies are from the Fermi level, and states are counted down to −17 eV. A shell may have gaps between its marks, so its centre is a mean and needn't be a level. Weight in a distant band can pull a mark far out, and the centre too.", "Densities of states are of both spins, and are converged to about 5%, except beside narrow peaks and in dips. Those at the Fermi level are averaged over about 0.1 eV, so beside a steep edge they take in its tail.", "The rest of the states lies in shells that aren't named, such as most elements' outer s, or in no orbital, as between the atoms. Most metals' empty p shells aren't projected on, so their neighbours' counts and shares take in part of that weight.", "These states are calculated without spin–orbit coupling, which would split Ta 5d."], "structure": {"cell": {"a": 6.332, "b": 8.959, "c": 8.965}, "sites": [["Ta", "2a", 0, 0, 0], ["Nb", "2b", 0.5, 0, 0], ["Mo", "2c", 0.5, 0, 0.5], ["Mo", "2d", 0, 0, 0.5], ["Mo", "4e", 0.25, 0.25, 0], ["Mo", "4f", 0.25, 0.25, 0.5], ["Mo", "8n", 0, 0.2494, 0.2517], ["Mo", "8o", 0.2502, 0, 0.2549]], "relaxed_in": "r²SCAN", "starting_structure": "a calculated one from the Alexandria database"}, "values": {"filled_shells": {"Ta 5d": {"electrons_per_atom": 3.9, "centre_eV": -2.57, "lower_mark_eV": -4.4, "upper_mark_eV": -0.9}, "Nb 4d": {"electrons_per_atom": 4.1, "centre_eV": -2.58, "lower_mark_eV": -4.5, "upper_mark_eV": -0.9}, "Mo 4d": {"electrons_per_atom": 5.2, "centre_eV": -2.8, "lower_mark_eV": -4.6, "upper_mark_eV": -1.0}}, "states_at_the_fermi_level_per_eV_per_atom": 0.48, "mean_states_per_eV_per_atom_in_ranges_from_the_fermi_level": {"−1.5 to 0 eV": 0.75, "−0.3 to 0 eV": 0.5, "0 to 0.3 eV": 0.56, "0 to 1.5 eV": 0.84}, "shares_at_the_fermi_level_percent": {"Mo 4d": 79, "Nb 4d": 4, "Ta 5d": 4, "the rest": 14}, "states_at_the_fermi_level_per_eV_per_atom_of_its_element": {"Ta 5d": 0.28, "Nb 4d": 0.3, "Mo 4d": 0.43}}, "ground_state": {"method": "r²SCAN", "program": "our DFT code", "energy_above_hull_meV_per_atom": 1, "magnetic_order": "none"}, "notes_on_the_results": {"notes": ["Within 1.5 eV of the Fermi level the density of states, per eV and atom and averaged over about 0.1 eV, is highest (1.63) at the lower end of that range. Within 1.5 eV of the Fermi level it is lowest (0.41) at −0.35 eV."]}, "run_times": {"this_property": ["Our DFT code, r²SCAN single point with density of states (16 atoms, 196 k-points, 1,352-point k-mesh for the density of states): 56 s on 16 vCPUs (AMD EPYC)."]}}